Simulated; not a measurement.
{"formula": "Zr2TaC2", "space_group": "C2/c", "property": "plasma frequency and Fermi velocity", "method": {"name": "r²SCAN", "program": "The DFT code and BoltzTraP2 26.3.1", "known_error": "In our tests on 28 metals, its plasma frequencies missed the measured ones by 13% in the median and were mostly too high, most of all in the magnets Fe and FeSn, at 1.7 and 2.6 times the measured."}, "notes": ["BoltzTraP2 interpolated the bands from 1233 irreducible k-points. The sums over the Fermi surface are at 300 K, without spin–orbit coupling. The plasma frequency is Drude's, unscreened. All electrons are taken to have one mean free path λ, which isn't calculated. Correlations that make electrons heavier are left out."], "structure": {"cell": {"a": 5.589, "b": 9.951, "c": 5.581, "beta": 107.77}, "sites": [["Zr", "4e", 0, 0.0766, 0.25], ["Zr", "4e", 0, 0.7542, 0.25], ["Ta", "4e", 0, 0.4403, 0.25], ["C", "8f", 0.2377, 0.4188, 0.0005]], "relaxed_in": "r²SCAN", "starting_structure": "a calculated one from the Alexandria database"}, "values": {"plasma_frequency_eV": 3.69, "rms_fermi_velocity_1e5_m_per_s": 4.94, "resistivity_times_mean_free_path_1e-16_ohm_m2": 18.5, "lowest_plasma_frequency_eV": 3.03, "highest_plasma_frequency_eV": 4.34, "resistivity_times_mean_free_path_along_best_axis_1e-16_ohm_m2": 13.7, "resistivity_times_mean_free_path_along_worst_axis_1e-16_ohm_m2": 25.9}, "ground_state": {"method": "r²SCAN", "program": "dft", "energy_above_hull_meV_per_atom": 48, "magnetic_order": "none"}, "notes_on_the_results": {"notes": ["The plasma frequency is 4.34 eV at 34° from the normal to the ab plane, 3.58 along b and 3.03 at 34° from a, with a root mean square of 3.69.", "The resistivity times λ is 13.7 × 10⁻¹⁶ Ω m² at 34° from the normal to the ab plane, 19.9 along b and 25.9 at 34° from a, with a harmonic mean of 18.5."]}, "run_times": {"this_property": ["r²SCAN single point with band energies, 5 runs (10 atoms, 288 k-points): from 8 s (bands at 424 k-points) to 23 s (bands at 1,233 k-points) on 16 vCPUs (AMD EPYC), summing to 63 s.", "BoltzTraP2, band interpolation and Boltzmann transport, 3 runs (10 atoms, 5 bands): from 6 s (159 irreducible k-points) to 11 s (1,233 irreducible k-points) on 4 vCPUs (AMD EPYC), summing to 24 s.", "Together these used 18 vCPU-minutes."]}}